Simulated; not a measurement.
{"formula": "Y4InS2", "space_group": "Cmcm", "property": "relaxed structure and formation energy", "method": {"name": "r²SCAN+rVV10", "program": "dft", "known_error": "On compounds with a large volume per atom in our tests, it missed measured formation enthalpies by 0.06 eV per atom and volumes by 1.7% on average. Its competing phases and elements may have used one too. Put on one zero, their energies agreed within 0.13 meV per atom in nine of ten, but about one magnetic run in fifty ended in another state."}, "notes": ["A learned potential took the relaxation's first steps, and DFT finished it. No distortion of lower symmetry was looked for, except any that an order of spins or orbitals brings, so the crystal may be unstable against one.", "The hull is built from a list of measured and predicted phases of these elements, in the same method. Most of those were relaxed by a learned potential and then loosely by DFT, which in a few left the potential's cell as it was.", "In our tests the cohesive energies of 22 transition metals missed by 0.4 eV per atom on average, and a compound carries its elements' errors in proportion.", "The states at the Fermi level are averaged over about 0.1 eV.", "A label such as Y1 counts that element's sites, in the structure's order.", "The formation energy is relative to hcp Y (ferromagnetic in r²SCAN+rVV10, unlike the real metal; the moments lower that metal by about 40 meV per Y atom), fcc In and orthorhombic S₈.", "Our list of phases has no other structure of this formula, so none was compared."], "values": {"formation_energy_eV_per_atom": -1.558, "energy_above_hull_meV_per_atom": 6, "cohesive_energy_eV_per_atom": 5.3, "band_gap_eV": 0.0, "states_at_fermi_level_per_eV_per_atom": 0.61, "unenhanced_sommerfeld_coefficient_mJ_per_K2_per_mol_of_atoms": 1.43, "density_g_per_cm3": 5.1, "volume_Å3_per_atom": 24.88, "magnetic_order": "none", "dimensions_of_bonding": 3, "is_polar": false, "nearest_neighbours_Å": {"Y–S": 2.69, "Y–In": 3.08}, "neighbours": {"Y1": "4 S at 2.75 Å and 2 In at 3.66 Å [YS₄ square]", "Y2": "2 S at 2.71 Å (146° apart), 2 In at 3.08 Å and 4 Y at 3.68 Å", "Y3": "3 S (1 at 2.69 and 2 at 2.74 Å), 2 In at 3.15 Å and 6 Y at 3.62 to 3.83 Å", "In": "8 Y (2 at 3.08, 4 at 3.15 and 2 at 3.66 Å)", "S": "6 Y at 2.69 to 2.75 Å [SY₆ octahedron, angles 85 to 95°]"}, "shortest_distances_of_other_pairs_Å": {"In–In": 3.94}, "lowest_mixture_of_other_formulas": [{"formula": "Y6InS4", "space_group": "Cmcm", "share_of_atoms": 0.524, "formation_energy_eV_per_atom": -1.844, "structure_is_from": "Alexandria"}, {"formula": "Y3InS", "space_group": "Cmcm", "share_of_atoms": 0.476, "formation_energy_eV_per_atom": -1.256, "structure_is_by_analogy": true}], "energy_above_that_mixture_meV_per_atom": 6}, "structure": {"cell": {"a": 3.939, "b": 13.114, "c": 13.488}, "sites": [["Y", "4a", 0, 0, 0], ["Y", "4c", 0, 0.4269, 0.25], ["Y", "8f", 0, 0.2663, 0.6158], ["In", "4c", 0, 0.1076, 0.25], ["S", "8f", 0, 0.3661, 0.0582]], "relaxed_in": "r²SCAN+rVV10", "before_relaxation": {"source": "a calculated one from the Alexandria database", "space_group": "Cmcm", "cell": {"a": 3.954, "b": 13.187, "c": 13.572}, "sites": [["Y", "4a", 0, 0, 0], ["Y", "4c", 0, 0.426, 0.25], ["Y", "8f", 0, 0.2661, 0.6152], ["In", "4c", 0, 0.1075, 0.25], ["S", "8f", 0, 0.3662, 0.0584]]}}, "notes_on_the_results": {"notes": ["Through its 4 S, Y1 shares edges with 4 Y, and corners with 12 Y (Y–S–Y 94 to 180°). Through its 2 S, Y2 shares corners with 10 Y (Y–S–Y 85 to 168°). Through its 3 S, Y3 shares edges with 3 Y, and corners with 9 Y (Y–S–Y 85 to 180°). That count leaves out In.", "The relaxed crystal is itself among the listed phases, one from Alexandria.", "Weak moments appear on a coarse mesh of k-points, but not on the finest."]}, "run_times": {"relaxation_and_ground_state": ["The learned potential PET-MAD, first guess at the structure, which DFT may not use (14 atoms): 12 s on 4 vCPUs (AMD EPYC).", "r²SCAN+rVV10 single point, 2 runs (14 atoms): 16 s (96 k-points, light settings) and 27 s (24 k-points, spin-polarised) on 4 vCPUs (AMD EPYC).", "r²SCAN+rVV10 single point, 9 runs (spin-polarised): from 9 s (14 atoms, 96 k-points, light settings) to 1.8 min (28 atoms, 48 k-points, light settings) on 16 vCPUs, summing to 5.2 min.", "r²SCAN+rVV10 relaxation (14 atoms, 108 k-points, spin-polarised, 5 steps): 34 s on 16 vCPUs (AMD EPYC).", "r²SCAN+rVV10 single point with band energies (14 atoms, 180 k-points, bands at 124 k-points): 16 s on 16 vCPUs (AMD EPYC).", "Together these used 1.7 vCPU-hours."]}}